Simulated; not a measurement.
{"formula": "PdSi3P4", "space_group": "I-42m", "property": "surface energy and band edges", "of": {"face": "(1 0 2)", "termination": "PdSi3P4, with PdSi3P4 at 1.86 Å beneath it as cut"}, "method": {"name": "r²SCAN on a slab, with HSE06 for the band edges that are marked so", "program": "dft", "known_error": "In our tests on ten faces, ionisation energies were on average 0.4 eV off in HSE06 and 0.8 in r²SCAN, and up to 1.1 and 1.7 too low (MgO), and seven faces' affinities 0.3 and 0.4 eV off on average, and up to 0.9 and 1.2; the surface energy is untested."}, "notes": ["The band edges are the crystal's own, and leave out the face's states in the gap.", "The cut breaks 7.6 Si–P (2.25 to 2.29 Å) and 2.5 Pd–P (2.30 Å) bonds per nm², for the two new faces together.", "The slab is bare and stoichiometric. A learned potential (PET-OMat) chose its cut and starting positions, from which r²SCAN relaxed it, with its middle held. A reconstruction may have been missed."], "caution": "Some of these results are doubtful; see the notes after them.", "structure": {"cell": {"a": 5.265, "c": 10.539}, "sites": [["Pd", "2a", 0, 0, 0], ["Si", "2b", 0, 0, 0.5], ["Si", "4d", 0, 0.5, 0.25], ["P", "8i", 0.2454, 0.2454, 0.3759]], "relaxed_in": "r²SCAN", "starting_structure": "a calculated one from the Alexandria database", "slab": {"atoms": 72, "thickness_A": 16.8, "surface_cell": {"a": 5.27, "b": 14.9, "gamma": 90.0}}}, "values": {"surface_energy_J_per_m2": 0.62, "ionisation_energy_eV": 5.4, "electron_affinity_eV": 4.94, "ionisation_energy_hse06_eV": 5.7, "electron_affinity_hse06_eV": 4.79, "gap_at_face_eV": 0.0, "filled_surface_states_above_valence_top_eV": 0.46, "tensile_surface_stress_averaged_over_directions_N_per_m": 1.0, "outer_atoms_move_out_from_slab_middle_A": {"P": {"least": -0.11, "greatest": 0.77}, "Pd": -0.6, "Si": {"least": -1.09, "greatest": -0.56}}}, "ground_state": {"method": "r²SCAN", "program": "dft", "energy_above_hull_meV_per_atom": 39, "magnetic_order": "none"}, "notes_on_the_results": {"notes": ["Relaxing forms new Pd–Si bonds of 2.47 Å.", "It moves Si atoms by up to 1.1 Å, so the values are of a face that has rearranged, and may no longer end as it was cut.", "The remaining notes are on the crystal's structure and ground state.", "In r²SCAN, a gap as narrow as this crystal's is often half the real one, or less."]}, "run_times": {"this_property": ["The learned potential PET-OMat, first guess at the structure, which DFT may not use (8 atoms): 12 s on 4 vCPUs (AMD EPYC).", "The learned potential PET-OMat, screening and relaxations of candidate slabs, 3 runs (at most 128 atoms): from 35 s (1 face) to 5.7 min (13 faces) on 16 vCPUs (AMD EPYC), summing to 7.5 min.", "r²SCAN relaxation in a fixed cell, 7 runs (cell with vacuum): from 15 s (24 atoms, 16 k-points, 8 steps) to 2.4 min (40 atoms, 36 k-points, 6 steps) on 16 vCPUs, summing to 6.8 min.", "r²SCAN single point, 10 runs (cell with vacuum): from 13 s (48 atoms, 8 k-points) to 95 s (40 atoms, 81 k-points) on 16 vCPUs, summing to 7.1 min.", "r²SCAN single point, 5 runs: from 15 s (8 atoms, 250 k-points) to 58 s (8 atoms, 1,458 k-points) on 4 vCPUs (Intel Xeon), summing to 3.1 min.", "r²SCAN single point with band energies, 2 runs (bands at 18 k-points, cell with vacuum): 68 s (72 atoms, 12 k-points) and 2.5 min (80 atoms, 18 k-points) on 16 vCPUs (Intel Xeon).", "r²SCAN single point with band energies, 2 runs (8 atoms, bands at 1 k-point): 9 s (5×5×5 k-mesh) and 9 s (147 k-points) on 4 vCPUs (Intel Xeon).", "HSE06 single point with band energies (8 atoms, 5×5×5 k-mesh, bands at 5 k-points): 29 s on 16 vCPUs (Intel Xeon).", "HSE06 single point, 3 runs (cell with vacuum): from 35 s (24 atoms, 16 k-points) to 4.9 min (48 atoms, 8 k-points) on 16 vCPUs, summing to 8.4 min.", "Together these used 9.3 vCPU-hours.", "These runs were for 3 cuts of its faces together."]}}